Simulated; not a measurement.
{"formula": "Ca5V3O12F", "space_group": "P-1", "property": "elastic stiffness", "method": {"name": "r²SCAN, from the stresses under small strains with the atoms relaxed, at 0 K", "program": "dft", "known_error": "In our tests of r²SCAN on semiconductors and insulators without moments, the bulk modulus was typically 6% from the measured one (167 crystals), and the shear modulus 4%, mostly too high (57)."}, "notes": ["The remaining notes are on the crystal's structure and ground state.", "In our tests on thirteen oxides of pentavalent V, the gap in r²SCAN was from 13% narrower than the measured one to 30% wider, and more often wider."], "caution": "Some of these results are doubtful; see the notes after them.", "values": {"bulk_modulus_GPa": null, "shear_modulus_GPa": null, "young_modulus_GPa": null, "poisson_ratio": null, "elastically_stable": null, "elastic_constants_GPa": null, "density_g_per_cm3": 3.32}, "structure": {"cell": {"a": 6.992, "b": 9.619, "c": 9.676, "alpha": 119.82, "beta": 91.01, "gamma": 90.43}, "sites": [["Ca", "2i", 0.0029, 0.1609, 0.3061], ["Ca", "2i", 0.2393, 0.7348, 0.0028], ["Ca", "2i", 0.2502, 0.2591, 0.7564], ["Ca", "2i", 0.2613, 0.4971, 0.2436], ["Ca", "2i", 0.4981, 0.1613, 0.3474], ["V", "2i", 0.2386, 0.524, 0.6322], ["V", "2i", 0.2417, 0.8692, 0.3961], ["V", "2i", 0.2705, 0.1018, 0.9727], ["O", "2i", 0.0413, 0.6038, 0.7451], ["O", "2i", 0.0631, 0.1502, 0.9153], ["O", "2i", 0.0732, 0.7233, 0.2985], ["O", "2i", 0.2131, 0.9703, 0.5997], ["O", "2i", 0.2219, 0.3216, 0.5118], ["O", "2i", 0.2453, 0.9879, 0.3118], ["O", "2i", 0.2792, 0.1924, 0.176], ["O", "2i", 0.2749, 0.8955, 0.8746], ["O", "2i", 0.2748, 0.6247, 0.529], ["O", "2i", 0.4157, 0.5618, 0.7686], ["O", "2i", 0.4474, 0.1696, 0.9018], ["O", "2i", 0.452, 0.7714, 0.3664], ["F", "2i", 0.2462, 0.4919, 1.0016]], "relaxed_in": "r²SCAN", "starting_structure": "a measured one from the Crystallography Open Database"}, "ground_state": {"method": "r²SCAN", "program": "dft", "energy_above_hull_meV_per_atom": 0, "magnetic_order": "none"}, "notes_on_the_results": {"notes": ["A strain of about 1% moves atoms by up to 0.17 Å, too far for the stresses to be taken as linear in it, so there are no reliable elastic constants. The crystal is very soft along that motion, or unstable. Atoms of the site O2, counting that element's sites in the structure's order, move furthest, one of them roughly along [120], under the strain ε₆ = +1.5% (x along a and y in the plane of a and b).", "A linear fit to the stresses all the same gives, in GPa, C₁₁ = 166, C₁₂ = 57.9, C₁₃ = 64.4, C₂₂ = 100, C₂₃ = 39.6, C₃₃ = 126, C₄₄ = 35.3, C₅₅ = 28.9, C₆₆ = 23.9, C₁₄ = −1.5, C₁₅ = −0.2, C₁₆ = −1.5, C₂₄ = −5.4, C₂₅ = −19.2, C₂₆ = −6.9, C₃₄ = 2.1, C₃₅ = −4.8, C₃₆ = −4.6, C₄₅ = −3.9, C₄₆ = 5.2, C₅₆ = −5.0 (atoms relaxed under strains of about 1%, x along a and y in the plane of a and b). Hill's mean of those gives a bulk modulus of 72.3 GPa and a shear modulus of 30.1 GPa. These numbers may be far off, and don't count as results."]}, "run_times": {"this_property": ["r²SCAN relaxation in a fixed cell for the elastic constants, 12 runs (42 atoms, 36 k-points): from 28 s to 61 s (both of those: 5 steps) on 16 vCPUs (AMD EPYC), summing to 9.6 min."]}}